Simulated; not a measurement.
{"subject": "cubic SrTiO₃ with La on 12.5% of the Sr sites (2.1×10²¹ cm⁻³)", "series": ["Dopants on 12.5% of the Sr sites of cubic SrTiO₃ (2.1×10²¹ cm⁻³)", "La on Sr in cubic SrTiO₃"], "host": {"name": "cubic SrTiO₃", "space_group": "Pm-3m", "conventional_vectors_ang": {"a": [3.907, 0.0, 0.0], "b": [0.0, 3.907, 0.0], "c": [0.0, 0.0, 3.907]}, "about": "Its lattice was relaxed beforehand in our DFT code, with r²SCAN. It's kept cubic, as at room temperature, though its octahedra would turn at 0 K.", "conduction_edge_at": "Γ", "valence_edge_at": "R"}, "cell": {"about": "One neutral dopant in a periodic cell with the undoped lattice, so the dopants form an ordered array, all of them substitutional, with no pairs, clusters or compensating defects. It doesn't show whether so much can be dissolved, or how much of it would be active in a real sample. In particular, one neutral dopant can't form a negative DX centre by taking another's electron.", "formula": "Sr7Ti8O24La", "nearest_dopants_apart_ang": 7.8, "vectors_ang": [[7.813, 0.0, 0.0], [0.0, 7.813, 0.0], [0.0, 0.0, 7.813]]}, "structure": {"method": "r²SCAN in VASP 6.6.1 (our patched build), on a k-mesh of 4×4×4, shifted off Γ, with our own optimiser. PBEsol first relaxed 6 starts with no symmetry in a cell of 80 atoms: the dopant on its site, with its neighbours moved out or in, with a bond broken in either of two ways, and shaken. r²SCAN then relaxed the lowest few there, each with the symmetry that it nearly had, and the best once more with no symmetry and a bond stretched. The lowest, and up to three others that might be lower at this concentration, were then relaxed in this cell. A form with less symmetry is taken only if it's lower by about 0.03 eV. In r²SCAN, a dopant whose valence differs from the replaced atom's began with a moment, and unless one is given lost it, or was lower without it. A hybrid's own relaxation, which wasn't run, might trap a carrier that this leaves free.", "site": "Sr site, beside 12 O", "point_group": "m-3m", "keeps_the_site's_symmetry": true, "dopant's_move_ang": 0.0, "bonds_ang": ["O 2.718", "O 2.718", "O 2.718", "O 2.718", "O 2.718", "O 2.718", "O 2.718", "O 2.718", "O 2.718", "O 2.718", "O 2.718", "O 2.718"], "the_replaced_atom's_bonds_ang": ["O 2.762", "O 2.762", "O 2.762", "O 2.762", "O 2.762", "O 2.762", "O 2.762", "O 2.762", "O 2.762", "O 2.762", "O 2.762", "O 2.762"], "atoms_near_the_dopant_ang": ["La 0.000 0.000 0.000", "O 0.000 1.922 1.922", "O 1.922 0.000 1.922", "O 1.922 1.922 0.000", "O 0.000 1.922 -1.922", "O 1.922 0.000 -1.922", "O 0.000 -1.922 1.922", "O 1.922 -1.922 0.000", "O 0.000 -1.922 -1.922", "O -1.922 0.000 1.922", "O -1.922 1.922 0.000", "O -1.922 0.000 -1.922", "O -1.922 -1.922 0.000", "Ti 1.958 1.958 1.958", "Ti 1.958 1.958 -1.958", "Ti 1.958 -1.958 1.958", "Ti 1.958 -1.958 -1.958", "Ti -1.958 1.958 1.958", "Ti -1.958 1.958 -1.958", "Ti -1.958 -1.958 1.958", "Ti -1.958 -1.958 -1.958"], "notes": ["Some starts went lower by distorting the host throughout the cell, and those forms weren't taken."]}, "lattice_strain": {"method": "r²SCAN in VASP 6.6.1 (our patched build): the doped cell's stress, less the undoped cell's and corrected for the plane waves' cutoff and the forces left on its atoms, over the host's stiffness. This is the strain that would free the cell, to first order, averaged over the dopant's orientations. It includes the free carriers' own effect. The bands below are at the undoped lattice, and the gap's further change is the undoped host's under this strain, in r²SCAN.", "known_error": "Against measured lattices, for 17 dopants in Si, Ge, diamond, GaAs, GaSb and two oxides, the median error in the strain over the dopants' density was 0.25 Å³, or 9%, with every sign right, which passed our check. In those oxides, Nb's in SrTiO₃ was 1% too large, and Sn's in In₂O₃ 37% too small. It has no layered host.", "mean_linear_strain_percent": 0.091, "linear_strain_over_the_dopants'_density_ang3": 0.43, "gap's_further_change_eV": -0.006}, "bands": {"method": "Each method is a self-consistent run in VASP 6.6.1 (our patched build) on the structure above, with a Gaussian smearing of 0.08 eV and no spin–orbit coupling. Our own script unfolds its orbitals by projecting them on the host's Bloch states. A doped cell's band edge is where most of the weight of the host's edge state has gone, so the dopant's own states may lie in the gap beyond it. Where the dopant splits degenerate states, an edge or valley is the mean of those that fold onto one k-point of the cell. Changes are from the same cell with no dopant, and an edge's own shift is against the mean potential at the cores of the host's atoms beyond the dopant's neighbours. A share on an atom is that of the weight within all the atoms' spheres. Carriers count as free where over half of their orbital (or 35%, if that gives a whole number of them) lies on the host's few states nearest the edge, or nearly all on its nearest dozen, and the edge itself holds some. Two filled orbitals that share one such state evenly count as one. The plane waves reach 430 eV, with the PAW files La_GW, O_GW, Sr_sv and Ti_sv. The undoped host's Fermi surface for that many carriers comes from fine k-meshes of its primitive cell, in the same method, at 0 K, and gives the rigid bands' values. The unfolded band's shift and slope at 2 pairs of k-points then give the values with the dopant, and those with the same carriers in a uniform background in its place. Those points lie away from the array's Bragg planes, on HSE06's surface for the nearest of 0.5, 1, 2 or 3 carriers in the cell. An ordered array also slows an orbital just by mixing in the host's states that it folds nearby, as a random alloy wouldn't. So the slope is divided by that which the same mixture of up to 14 of the nearest would have in the rigid bands. The Fermi level and the edges keep the array's repulsion between those states, except among nearly level ones, whose mean is taken. The optical mass is ne²/ε₀ωp², with ωp unscreened, so a measured plasma edge lies lower by about √ε∞. It has no enhancement by phonons. None of these functionals has the carriers' dynamical screening, which narrows a real doped crystal's gap, and only the hybrid has part of their exchange. Levels are from the doped cell's valence edge, and their ranges are over the k-points that were run. The dopant's own are the states with over a quarter of their weight on it, within the energies that were looked at.", "known_error": "The masses missed our check against measured plasma energies: for 10 pairs of host and dopant, HSE06's median error was 32%, and the meta-GGAs' 19 to 34%. In HSE06, Mo in In₂O₃ got no mass, and counts as a miss. P in Ge was within 1%, Sn in In₂O₃ about 10% too light, C in GaAs 45% too heavy, and Nb in SrTiO₃ 65% too light. Two labs' masses for Al in ZnO themselves differ by a factor of 1.8. The rise of the absorption edge, or of the Fermi level over the valence edge, missed our check: for 10 donors in oxides and GaN, HSE06's was always above the measured one, by a median of 0.24 eV, or 82%, and the meta-GGAs' by 0.23 to 0.29 eV. It had the right order in 39 of the 41 pairs of one lab's samples that differ by over 0.05 eV. The gap's narrowing by carriers missed our check: for Si in β-Ga₂O₃ and Zn in GaAs, HSE06 gave only about 12% of that inferred from measurements, and the meta-GGAs about 5%. In our tests on F in ZnO and Al in Si, a cutoff of 620 eV with finer grids moved the meta-GGAs' change of gap, Fermi level and mass by at most 1%. For Al in 54 atoms of Si, a finer k-mesh moved HSE06's by 3%, 1% and under 1%. The array's shape matters. For 147 dopants in two shapes of cell, scaled to one concentration, r²SCAN's change of gap differed by a median of 0.012 eV (28% of it), and for one in ten by over 0.04 eV, or more than its own size. Between two shapes of cell, for 120 donors and acceptors in r²SCAN, the dopant's effect on the Fermi level differed by a median of 0.006 eV (2% of its depth), and for one in ten by over 0.04 eV (9%). Its effect on the mass differed by under 4% of the mass for nine in ten.", "HSE06, a screened hybrid": {"k_mesh": "3×3×3, through Γ", "spin": "It was run without spin.", "outcome": "Each dopant gives 1 free electron to the host's conduction band, or 2.1×10²¹ cm⁻³.", "undoped_gap_eV": 3.307, "gap_change_eV": 0.173, "conduction_edge": {"shift_eV": 0.03, "weight_kept_percent": 99, "on_the_dopant_percent": 0.7}, "valence_edge": {"shift_eV": -0.143, "weight_kept_percent": 99, "on_the_dopant_percent": 0.4}, "free_electrons": {"with_the_dopant": {"fermi_level_above_the_conduction_edge_eV": 0.257, "fermi_level_above_the_valence_edge_eV": 3.737, "optical_mass_in_electron_masses": 0.729, "unscreened_plasma_energy_eV": 1.99}, "undoped_in_a_uniform_background": {"gap_change_eV": 0.125, "fermi_level_above_the_conduction_edge_eV": 0.262, "optical_mass_in_electron_masses": 0.713, "unscreened_plasma_energy_eV": 2.01}, "undoped_with_rigid_bands": {"fermi_level_above_the_conduction_edge_eV": 0.242, "optical_mass_in_electron_masses": 0.727, "unscreened_plasma_energy_eV": 1.99, "states_at_the_fermi_level_per_eV_cm3": 1.5e+22}}, "band_at_the_fermi_surface": {"slope_over_the_undoped_band's": 1.0, "at_each_pair_of_k_points": [0.99, 1.0], "with_only_the_seven_nearest_put_down_to_the_array": 1.0, "with_the_array's_own_slowing": 0.99, "weight_kept_percent": 98, "on_the_dopant_percent": 0.7, "mostly_in_its_shell": "f", "on_the_replaced_atom_when_undoped_percent": 0.2}}, "r²SCAN, a meta-GGA": {"k_mesh": "6×6×6, shifted off Γ", "spin": "It was run without spin.", "outcome": "Each dopant gives 1 free electron to the host's conduction band, or 2.1×10²¹ cm⁻³.", "undoped_gap_eV": 2.279, "gap_change_eV": 0.229, "conduction_edge": {"shift_eV": 0.096, "weight_kept_percent": 100, "on_the_dopant_percent": 0.6}, "valence_edge": {"shift_eV": -0.133, "weight_kept_percent": 99, "on_the_dopant_percent": 0.6}, "free_electrons": {"with_the_dopant": {"fermi_level_above_the_conduction_edge_eV": 0.219, "fermi_level_above_the_valence_edge_eV": 2.727, "optical_mass_in_electron_masses": 0.81, "unscreened_plasma_energy_eV": 1.89}, "undoped_in_a_uniform_background": {"gap_change_eV": 0.177, "fermi_level_above_the_conduction_edge_eV": 0.227, "optical_mass_in_electron_masses": 0.789, "unscreened_plasma_energy_eV": 1.91}, "undoped_with_rigid_bands": {"fermi_level_above_the_conduction_edge_eV": 0.22, "optical_mass_in_electron_masses": 0.782, "unscreened_plasma_energy_eV": 1.92, "states_at_the_fermi_level_per_eV_cm3": 1.6e+22}, "rigid_bands'_change_with_spin_orbit_coupling": {"fermi_level's_depth_eV": 0.01, "optical_mass_percent": 0}}, "band_at_the_fermi_surface": {"slope_over_the_undoped_band's": 0.96, "at_each_pair_of_k_points": [0.96, 0.97], "with_only_the_seven_nearest_put_down_to_the_array": 0.96, "with_the_array's_own_slowing": 0.96, "weight_kept_percent": 98, "on_the_dopant_percent": 1.0, "mostly_in_its_shell": "f", "on_the_replaced_atom_when_undoped_percent": 0.1}, "dopant's_own_levels": [{"shell": "f", "lies": "in the conduction band", "mean_eV": 4.96, "range_eV": [4.59, 5.09], "filled_percent": 0, "on_the_dopant_percent": 78}], "energies_looked_at_eV": [-1.1, 6.0]}, "TASK, a meta-GGA made for band gaps": {"k_mesh": "6×6×6, shifted off Γ", "spin": "It was run without spin.", "outcome": "Each dopant gives 1 free electron to the host's conduction band, or 2.1×10²¹ cm⁻³.", "undoped_gap_eV": 2.708, "gap_change_eV": 0.258, "conduction_edge": {"shift_eV": 0.116, "weight_kept_percent": 100, "on_the_dopant_percent": 0.5}, "valence_edge": {"shift_eV": -0.141, "weight_kept_percent": 99, "on_the_dopant_percent": 0.5}, "free_electrons": {"with_the_dopant": {"fermi_level_above_the_conduction_edge_eV": 0.201, "fermi_level_above_the_valence_edge_eV": 3.167, "optical_mass_in_electron_masses": 0.833, "unscreened_plasma_energy_eV": 1.86}, "undoped_in_a_uniform_background": {"gap_change_eV": 0.203, "fermi_level_above_the_conduction_edge_eV": 0.21, "optical_mass_in_electron_masses": 0.805, "unscreened_plasma_energy_eV": 1.89}, "undoped_with_rigid_bands": {"fermi_level_above_the_conduction_edge_eV": 0.203, "optical_mass_in_electron_masses": 0.801, "unscreened_plasma_energy_eV": 1.9, "states_at_the_fermi_level_per_eV_cm3": 1.7e+22}}, "band_at_the_fermi_surface": {"slope_over_the_undoped_band's": 0.96, "at_each_pair_of_k_points": [0.96, 0.96], "with_only_the_seven_nearest_put_down_to_the_array": 0.96, "with_the_array's_own_slowing": 0.96, "weight_kept_percent": 99, "on_the_dopant_percent": 0.9, "mostly_in_its_shell": "f", "on_the_replaced_atom_when_undoped_percent": 0.1}, "dopant's_own_levels": [{"shell": "f", "lies": "in the conduction band", "mean_eV": 5.48, "range_eV": [5.2, 5.61], "filled_percent": 0, "on_the_dopant_percent": 82}], "energies_looked_at_eV": [-1.1, 6.5]}, "LAK, a meta-GGA made for gaps and bonding": {"k_mesh": "6×6×6, shifted off Γ", "spin": "It was run without spin.", "outcome": "Each dopant gives 1 free electron to the host's conduction band, or 2.1×10²¹ cm⁻³.", "undoped_gap_eV": 2.488, "gap_change_eV": 0.232, "conduction_edge": {"shift_eV": 0.097, "weight_kept_percent": 100, "on_the_dopant_percent": 0.6}, "valence_edge": {"shift_eV": -0.135, "weight_kept_percent": 99, "on_the_dopant_percent": 0.5}, "free_electrons": {"with_the_dopant": {"fermi_level_above_the_conduction_edge_eV": 0.213, "fermi_level_above_the_valence_edge_eV": 2.933, "optical_mass_in_electron_masses": 0.844, "unscreened_plasma_energy_eV": 1.85}, "undoped_in_a_uniform_background": {"gap_change_eV": 0.181, "fermi_level_above_the_conduction_edge_eV": 0.221, "optical_mass_in_electron_masses": 0.823, "unscreened_plasma_energy_eV": 1.87}, "undoped_with_rigid_bands": {"fermi_level_above_the_conduction_edge_eV": 0.214, "optical_mass_in_electron_masses": 0.817, "unscreened_plasma_energy_eV": 1.88, "states_at_the_fermi_level_per_eV_cm3": 1.7e+22}}, "band_at_the_fermi_surface": {"slope_over_the_undoped_band's": 0.97, "at_each_pair_of_k_points": [0.96, 0.97], "with_only_the_seven_nearest_put_down_to_the_array": 0.97, "with_the_array's_own_slowing": 0.96, "weight_kept_percent": 98, "on_the_dopant_percent": 1.0, "mostly_in_its_shell": "f", "on_the_replaced_atom_when_undoped_percent": 0.1}, "dopant's_own_levels": [{"shell": "f", "lies": "in the conduction band", "mean_eV": 5.21, "range_eV": [4.89, 5.34], "filled_percent": 0, "on_the_dopant_percent": 82}], "energies_looked_at_eV": [-1.1, 6.2]}, "agreement": "The methods agree on the number of free carriers. At the undoped lattice the gap widens in HSE06, r²SCAN, TASK and LAK. Against the rigid bands', the optical mass changes by no more than 8% in HSE06, r²SCAN, TASK and LAK."}, "run_times": ["PBEsol relaxation of a doped cell in VASP, 6 runs (80 atoms): 627 to 2,588 s each on 8 vCPUs (AMD EPYC, Intel Xeon).", "r²SCAN relaxation of a doped cell in VASP, 3 runs (80 atoms): 1,329 to 9,473 s each on 32 vCPUs (AMD EPYC, Intel Xeon).", "r²SCAN relaxation of a doped cell in VASP (40 atoms): 497 s on 8 vCPUs (AMD EPYC).", "r²SCAN bands of the doped cell in VASP (40 atoms): 418 s on 16 vCPUs (Intel Xeon).", "r²SCAN stress of the doped cell in VASP (40 atoms): 622 s on 8 vCPUs (AMD EPYC).", "r²SCAN stress of the undoped cell in VASP (40 atoms): 393 s on 16 vCPUs (AMD EPYC).", "r²SCAN bands of the undoped cell in VASP (40 atoms): 291 s on 16 vCPUs (AMD EPYC).", "r²SCAN bands of the undoped cell with carriers in a uniform background in VASP (40 atoms): 256 s on 16 vCPUs (AMD EPYC).", "TASK bands of the doped cell in VASP (40 atoms): 512 s on 16 vCPUs (Intel Xeon).", "TASK bands of the undoped cell in VASP (40 atoms): 344 s on 16 vCPUs (AMD EPYC).", "TASK bands of the undoped cell with carriers in a uniform background in VASP (40 atoms): 727 s on 16 vCPUs (AMD EPYC).", "LAK bands of the doped cell in VASP (40 atoms): 258 s on 16 vCPUs (AMD EPYC).", "LAK bands of the undoped cell in VASP (40 atoms): 421 s on 16 vCPUs (AMD EPYC).", "LAK bands of the undoped cell with carriers in a uniform background in VASP (40 atoms): 198 s on 16 vCPUs (AMD EPYC).", "HSE06 bands of the doped cell in VASP (40 atoms): 4,464 s on 32 vCPUs (AMD EPYC).", "HSE06 bands of the undoped cell in VASP (40 atoms): 2,588 s on 32 vCPUs (AMD EPYC).", "HSE06 bands of the undoped cell with carriers in a uniform background in VASP (40 atoms): 2,263 s on 32 vCPUs (Intel Xeon)."]}